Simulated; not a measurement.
{"formula": "Zn2VO3(PO4)", "space_group": "Cm", "property": "Seebeck coefficient against doping and temperature", "of": {"carriers": "electrons"}, "method": {"name": "Boltzmann equation at a constant relaxation time, on HSE06's bands with spin–orbit coupling, as our own script fitted them to its levels and r²SCAN's", "program": "The DFT code and BoltzTraP2 26.3.1", "known_error": "In our only tests with gaps over 1 eV in r²SCAN, on three oxides and TiCoSb, whose gaps reach 2.2 eV, it fell short of all 14 measured coefficients, typically by a third."}, "notes": ["BoltzTraP2 interpolated the bands from 147 k-points that symmetry leaves distinct, and misses further points near the edges by about 1 meV.", "Each mass is that of one parabolic band with as many electrons and the same conductivity or Seebeck coefficient.", "The values without an axis are for grains of all orientations side by side. In so low a symmetry the axes are the conductivity's principal ones, which are found anew at each doping and temperature.", "While one sign of carrier conducts, the coefficient depends on how the relaxation time changes with energy, and not on its length. The second set of values has scattering in proportion to the density of states, which in doped crystals missed measurements by more, nearly always falling short, and sometimes had the wrong sign.", "Doping only moves the Fermi level in the static crystal's bands, which is crude at 10²¹ per cm³. Phonon drag and polarons are left out, and whether the crystal can be so doped or so heated isn't calculated.", "The remaining notes are on the crystal's structure and ground state.", "In our tests on thirteen oxides of pentavalent V, the gap in r²SCAN was from 13% narrower than the measured one to 30% wider, and more often wider."], "caution": "Some of these results are doubtful; see the notes after them.", "values": {"net_doping_per_cm3": [1e+18, 1e+19, 1e+20, 1e+21], "seebeck_coefficient_microvolt_per_K": {"300 K": [-710, -511, -315, -134], "600 K": [-788, -589, -391, -198], "900 K": [-823, -624, -426, -229]}, "seebeck_coefficient_with_scattering_by_density_of_states_microvolt_per_K": {"300 K": [-660, -462, -266, -86], "600 K": [-741, -542, -345, -154], "900 K": [-786, -588, -390, -196]}, "seebeck_coefficient_by_axis_microvolt_per_K": {"best conducting": {"300 K": [-710, -512, -315, -136], "600 K": [-791, -593, -395, -202], "900 K": [-824, -626, -428, -230]}, "second": {"300 K": [-692, -494, -297, -115], "600 K": [-769, -570, -373, -190], "900 K": [-827, -629, -431, -240]}, "third": {"300 K": [-741, -543, -345, -156], "600 K": [-806, -608, -409, -201], "900 K": [-816, -617, -418, -214]}}, "conductivity_over_relaxation_time_1e18_per_ohm_m_s": {"300 K": [0.0052, 0.052, 0.51, 4.7], "600 K": [0.0041, 0.041, 0.41, 3.8], "900 K": [0.0032, 0.032, 0.32, 3.0]}, "conductivity_over_relaxation_time_by_axis_1e18_per_ohm_m_s": {"best conducting": {"300 K": [0.0062, 0.062, 0.62, 5.7], "600 K": [0.005, 0.05, 0.5, 4.7], "900 K": [0.004, 0.04, 0.4, 3.8]}, "second": {"300 K": [0.006, 0.06, 0.59, 5.0], "600 K": [0.0041, 0.041, 0.4, 3.6], "900 K": [0.0031, 0.031, 0.31, 2.9]}, "third": {"300 K": [0.0033, 0.033, 0.33, 3.6], "600 K": [0.0032, 0.032, 0.32, 3.1], "900 K": [0.0026, 0.026, 0.26, 2.4]}}, "fermi_level_above_the_conduction_band_bottom_eV": {"300 K": [-0.15, -0.09, -0.03, 0.05], "600 K": [-0.36, -0.24, -0.12, 0.01], "900 K": [-0.59, -0.42, -0.23, -0.05]}, "conductivity_mass_in_electron_masses": {"300 K": [5.5, 5.5, 5.5, 5.9], "600 K": [6.9, 6.9, 6.9, 7.4], "900 K": [8.7, 8.7, 8.7, 9.3]}, "seebeck_mass_in_electron_masses": {"300 K": [5.3, 5.3, 5.3, 5.2], "600 K": [4.9, 4.9, 4.9, 4.7], "900 K": [4.3, 4.3, 4.3, 4.1]}, "highest_power_factor_over_relaxation_time_1e10_W_per_m_K2_s": {"300 K": 8.6, "600 K": 15, "900 K": 16}, "doping_at_that_power_factor_per_cm3": {"300 K": 7e+20, "600 K": 1e+21, "900 K": 1e+21}, "seebeck_coefficient_at_that_power_factor_microvolt_per_K": {"300 K": -155, "600 K": -198, "900 K": -229}, "gap_of_these_bands_eV": 3.92}, "structure": {"cell": {"a": 6.43, "b": 8.359, "c": 4.78, "beta": 104.33}, "sites": [["Zn", "4b", 0, 0.1913, 0], ["V", "2a", 0.2612, 0, 0.596], ["P", "2a", 0.7231, 0, 0.4063], ["O", "2a", 0.1135, 0, 0.2444], ["O", "2a", 0.5249, 0, 0.5378], ["O", "2a", 0.9164, 0, 0.6752], ["O", "4b", 0.221, 0.3487, 0.2261], ["O", "4b", 0.2645, 0.1706, 0.7902]], "relaxed_in": "r²SCAN", "starting_structure": "a calculated one from the Open Quantum Materials Database"}, "ground_state": {"method": "r²SCAN", "program": "dft", "energy_above_hull_meV_per_atom": 6, "magnetic_order": "none"}, "notes_on_the_results": {"notes": ["The electrons are so heavy that they may hop rather than move in bands, which the calculation assumes.", "The bands are r²SCAN's, corrected by a fit to HSE06's own levels at 57 k-points. Near the edges the fit misses a point that is left out of it by about 4 meV, on average.", "The bands have a gap of 3.92 eV, against a gap of 2.65 eV in r²SCAN with spin–orbit coupling.", "Within 0.3 eV of their bottom, the conduction bands have minima at Γ (one valley).", "The highest power factor is sought among the dopings of 10¹⁷ to 10²¹ per cm³ that give the coefficient the carriers' own sign, and leave the Fermi level within 0.5 eV of the gap. At 600 and 900 K it is still rising at one of those limits."]}, "run_times": {"this_property": ["r²SCAN+SOC single point with band energies, 3 runs (11 atoms, 80 k-points): from 12 s (bands at 14 k-points) to 24 s (bands at 97 k-points) on 16 vCPUs (Intel Xeon), summing to 58 s.", "Gaussian-process model of a hybrid's correction to the bands, 3 runs: 2 to 3 s each on 4 vCPUs (Intel Xeon), summing to 8 s.", "HSE06+SOC single point with band energies, 2 runs (11 atoms, 36 k-points, light settings): 57 s (bands at 24 k-points) and 92 s (bands at 19 k-points) on 16 vCPUs (Intel Xeon).", "BoltzTraP2, band interpolation and Boltzmann transport (11 atoms, 14 bands, 147 irreducible k-points): 8 s on 4 vCPUs (Intel Xeon).", "BoltzTraP2, band interpolation and search for valleys (11 atoms, 14 bands, 147 irreducible k-points): 3 s on 4 vCPUs (Intel Xeon).", "Together these used 56 vCPU-minutes."]}}